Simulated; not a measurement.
{"formula": "Ba2PdAg2", "space_group": "C2/m", "property": "orbital make-up of the electronic states", "method": {"name": "r²SCAN, with Löwdin's projections of the states", "program": "our DFT code", "known_error": "In our tests on 61 crystals, our DFT code and VASP agreed within 0.05 eV on a centre and 1 point on a share nine times in ten, but another choice of orbitals often changes a share by 10 to 60% of itself, and typically moves a centre by 0.1 eV, or by 0.3 for an early metal's d and 0.7 for a metal's p."}, "notes": ["Our DFT code projects the states on free atoms' orbitals, made orthogonal by Löwdin's method, and our own script averages over energy, so counts and shares are approximate.", "A shell's centre is the mean energy of the middle 80% of its filled states, over all its element's atoms, and its marks are the means around their 10% and 90% points. Its count includes its share of the bonds, so a formally empty shell has one too.", "Energies are from the Fermi level, and states are counted down to −12 eV, or −17 for Ba 5p. A shell may have gaps between its marks, so its centre is a mean and needn't be a level. Weight in a distant band can pull a mark far out, and the centre too.", "Densities of states are of both spins, and are converged to about 5%, except beside narrow peaks and in dips. Those at the Fermi level are averaged over about 0.1 eV, so beside a steep edge they take in its tail.", "The empty d shell of Ba is projected on for the shares, and not for the counts.", "The d shell of Ba is wide enough to take in part of the neighbours' states, so its weight at the Fermi level can be too high.", "These states are calculated without spin–orbit coupling, which would split Ba 5p."], "caution": "Some of these results are doubtful; see the notes after them.", "structure": {"cell": {"a": 12.084, "b": 4.606, "c": 12.596, "beta": 117.39}, "sites": [["Ba", "4i", 0.0867, 0, 0.3835], ["Ba", "4i", 0.301, 0, 0.8643], ["Pd", "4i", 0.4264, 0, 0.1885], ["Ag", "4i", 0.0407, 0, 0.9141], ["Ag", "4i", 0.3812, 0, 0.3856]], "relaxed_in": "r²SCAN", "starting_structure": "a calculated one from the Alexandria database"}, "values": {"filled_shells": {"Ba 5p": {"electrons_per_atom": 6.0, "centre_eV": -14.13, "lower_mark_eV": -14.4, "upper_mark_eV": -13.9}, "Pd 4d": {"electrons_per_atom": 9.7, "centre_eV": -2.38, "lower_mark_eV": -3.6, "upper_mark_eV": -1.9}, "Ag 4d": {"electrons_per_atom": 9.9, "centre_eV": -4.89, "lower_mark_eV": -5.3, "upper_mark_eV": -4.2}}, "states_at_the_fermi_level_per_eV_per_atom": 0.5, "mean_states_per_eV_per_atom_in_ranges_from_the_fermi_level": {"−1.5 to 0 eV": 0.36, "−0.3 to 0 eV": 0.42, "0 to 0.3 eV": 0.62, "0 to 1.5 eV": 0.74}, "shares_at_the_fermi_level_percent": {"Ba 5d": 50, "Pd 4d": 5, "Ag 4d": 2, "the rest": 42}, "states_at_the_fermi_level_per_eV_per_atom_of_its_element": {"Ba 5d": 0.63, "Pd 4d": 0.14, "Ag 4d": 0.028}}, "ground_state": {"method": "r²SCAN", "program": "our DFT code", "energy_above_hull_meV_per_atom": 32, "magnetic_order": "none"}, "notes_on_the_results": {"notes": ["Within 1.5 eV of the Fermi level the density of states, per eV and atom and averaged over about 0.1 eV, is highest (1.35) at the upper end of that range. Within 1.5 eV of the Fermi level it is lowest (0.18) at −1.20 eV.", "The rest of the states lies in shells that aren't named, such as most elements' outer s, or in no orbital, as between the atoms. At the Fermi level it is so large that the named shells are a poor description. Most metals' empty p shells aren't projected on, so their neighbours' counts and shares take in part of that weight."]}, "run_times": {"this_property": ["Our DFT code, r²SCAN single point with density of states, 2 runs (10 atoms, 9×9×9 k-mesh, 16×16×16 k-mesh for the density of states): 5.6 to 6.1 min each on 16 vCPUs (AMD EPYC).", "Of these, the runs added for the analysis of the shells (methods run: r²SCAN) used 97 vCPU-minutes.", "Of these, the runs added for the analysis of the Fermi level (methods run: r²SCAN) used 89 vCPU-minutes.", "A calculation may also rest on runs that weren't added for it."]}}